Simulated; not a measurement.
{"formula": "K3CeNp2Te6", "space_group": "C2/m", "property": "relaxed structure and formation energy", "method": {"name": "r²SCAN+rVV10", "program": "dft", "known_error": "On compounds of Pa to Cm in our tests, with or without rVV10, it missed over 50 measured formation enthalpies by 0.07 to 0.08 eV per atom and 147 volumes by 2.2% on average."}, "notes": ["A learned potential took the relaxation's first steps, and DFT finished it. No distortion of lower symmetry was looked for, except any that an order of spins or orbitals brings, so the crystal may be unstable against one.", "The values with spin–orbit coupling rest on a further run, with no atom moved and the spins started along c. All the others leave it out. With Pa to Cm we haven't tested the coupling's effect on the formation energy against measurement, and it can differ much between functionals and between programs.", "The hull is built from a list of measured and predicted phases of these elements, in the same method. Most of those were relaxed by a learned potential and then loosely by DFT, which in a few left the potential's cell as it was.", "In our tests the cohesive energies of Th to Cm missed by up to 1 eV per atom.", "A label such as K1 counts that element's sites, in the structure's order.", "The formation energy is relative to bcc K, fcc Ce, α-Np and trigonal Te.", "Our list of phases has no other structure of this formula, so none was compared.", "r²SCAN leaves the 4f electron of trivalent Ce at the Fermi level, which can make an insulator a metal. A partly filled 4f shell has several states in r²SCAN, and a calculation can end in one that is up to 0.1 eV per atom above the lowest.", "A partly filled 5f shell has several states in r²SCAN, and a calculation can end in one that is up to 0.1 eV per atom above the lowest, with another gap and another ranking of the magnetic orders.", "The moments on neptunium are the spins alone, without the orbital moment, which opposes the spin and is usually as large or larger. The real moments on neptunium, and their order, may be quite different, or they may vanish.", "Neptunium has no stable isotope, so this crystal is radioactive.", "With spin–orbit coupling a gap in r²SCAN+rVV10 is usually too narrow, so it needn't be nearer the real one than the gap without.", "r²SCAN+rVV10 can choose the wrong magnetic order, or give one to a crystal that really has none.", "The moment on Ce is the spin alone, without the orbital moment, which opposes the spin and is usually larger."], "caution": "Some of these results are doubtful; see the notes after them.", "values": {"formation_energy_eV_per_atom": -1.508, "energy_above_hull_meV_per_atom": 0, "cohesive_energy_eV_per_atom": 4.17, "band_gap_eV": 0.9, "gap_is_direct": true, "least_direct_gap_eV": 0.9, "density_g_per_cm3": 5.58, "volume_Å3_per_atom": 37.11, "magnetic_order": "ferromagnetic", "kind_of_order_is_decided_in_this_method": true, "net_moment_μB_per_formula_unit": 9.0, "formation_energy_with_spin_orbit_eV_per_atom": -1.467, "band_gap_with_spin_orbit_eV": 0.67, "dimensions_of_bonding": 3, "is_polar": false, "nearest_neighbours_Å": {"Np–Te": 3.17, "Ce–Te": 3.19, "K–Te": 3.49}, "neighbours": {"K1": "6 Te (2 at 3.49 and 4 at 3.52 Å) [KTe₆ octahedron, angles 82 to 98°]", "K2": "6 Te (2 at 3.49, 2 at 3.50 and 2 at 3.51 Å) [KTe₆ octahedron, angles 82 to 99°]", "Ce": "6 Te (2 at 3.19 and 4 at 3.21 Å) [CeTe₆ octahedron]", "Np": "6 Te (4 at 3.17 and 2 at 3.19 Å) [NpTe₆ octahedron]", "Te1": "2 Np at 3.19 Å, 1 Ce at 3.19 Å and 3 K (1 at 3.49 and 2 at 3.50 Å)", "Te2": "2 Np at 3.17 Å, 1 Ce at 3.21 Å and 3 K (1 at 3.49, 1 at 3.51 and 1 at 3.52 Å)"}, "lowest_mixture_of_other_formulas": [{"formula": "KNpTe2", "space_group": "R-3m", "share_of_atoms": 0.667, "formation_energy_eV_per_atom": -1.323, "structure_is_from": "Alexandria"}, {"formula": "KCeTe2", "space_group": "R-3m", "share_of_atoms": 0.333, "formation_energy_eV_per_atom": -1.666, "structure_is_by_analogy": true}], "energy_above_that_mixture_meV_per_atom": -71}, "structure": {"cell": {"a": 7.985, "b": 13.794, "c": 8.504, "beta": 108.04}, "sites": [["K", "2a", 0, 0, 0], ["K", "4g", 0, 0.3344, 0], ["Ce", "2d", 0, 0.5, 0.5], ["Np", "4h", 0, 0.1671, 0.5], ["Te", "4i", 0.2373, 0, 0.717], ["Te", "8j", 0.241, 0.3316, 0.7176]], "relaxed_in": "r²SCAN+rVV10", "before_relaxation": {"source": "a calculated one from the Alexandria database", "space_group": "C2/m", "cell": {"a": 7.958, "b": 13.785, "c": 8.644, "beta": 107.87}, "sites": [["K", "2a", 0, 0, 0], ["K", "4g", 0, 0.3343, 0], ["Ce", "2d", 0, 0.5, 0.5], ["Np", "4h", 0, 0.1668, 0.5], ["Te", "4i", 0.2331, 0, 0.7109], ["Te", "8j", 0.239, 0.3315, 0.7112]]}}, "notes_on_the_results": {"notes": ["Through its 6 Te, Ce shares edges with 6 Np. Through its 6 Te, Np shares edges with 3 Ce and 3 Np. That count leaves out K.", "The band gap is direct, at Γ. Both edges of the gap belong to the majority spin. The conduction bands are as low at a point near k = (0.41, 0.56, −0.52), to within 0.01 eV. Here k is in the reciprocal axes of the conventional cell.", "Beside the open 4f shell of trivalent Ce, the gap in r²SCAN+rVV10 usually opens at the 4f levels, and one of this size was typically a third of HSE06's in our tests."]}, "run_times": {"relaxation_and_ground_state": ["The learned potential PET-OMat, first guess at the structure, which DFT may not use (12 atoms): 7 s on 4 vCPUs (Intel Xeon).", "r²SCAN+rVV10 single point (12 atoms, 3×3×3 k-mesh, spin-polarised): 7.7 min on 4 vCPUs (Intel Xeon).", "r²SCAN+rVV10 single point, 19 runs (spin-polarised): from 22 s (12 atoms, 45 k-points, light settings) to 27 min (24 atoms, 32 k-points, light settings) on 16 vCPUs, summing to 2.4 h.", "r²SCAN+rVV10 relaxation (12 atoms, 45 k-points, spin-polarised, 7 steps): 2.9 min on 16 vCPUs (AMD EPYC).", "r²SCAN+rVV10 relaxation, 3 runs (spin-polarised): from 9.3 min (12 atoms, 100 k-points, 3 steps) to 46 min (24 atoms, 50 k-points, 4 steps) on 32 vCPUs (Intel Xeon), summing to 66 min.", "r²SCAN+rVV10 single point, with its SCF unconverged (24 atoms, 24 k-points, spin-polarised, light settings): 2.9 min on 16 vCPUs (AMD EPYC).", "r²SCAN+rVV10 relaxation, with its SCF unconverged, 3 runs (spin-polarised): from 2.9 min (12 atoms, 100 k-points) to 14 min (24 atoms, 50 k-points) on 16 vCPUs, summing to 22 min.", "r²SCAN+rVV10 single point with band energies, 8 runs (12 atoms, spin-polarised): from 2.3 min (30 k-points, bands at 14 k-points) to 11 min (100 k-points, bands at 15 k-points) on 16 vCPUs, summing to 47 min.", "r²SCAN+rVV10+SOC single point with band energies, 2 runs (12 atoms, 30 k-points): 14 min (bands at 14 k-points) and 15 min (with a search for the band edges over many further k-points) on 16 vCPUs.", "Together these used 102 vCPU-hours."]}}